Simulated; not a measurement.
{"formula": "Ti8GeSi7", "space_group": "P-1", "property": "electric field gradients and quadrupole couplings", "method": {"name": "r²SCAN", "program": "dft", "known_error": "In our tests on 74 crystals, 83 quadrupole couplings of various elements lay typically 10% from the measured ones, and within 25% four times in five, though small ones can be far off."}, "notes": ["The gradients are for atoms at rest. Vzz is the tensor's principal value of largest size. A coupling is the size of eQVzz/h, for the isotope's tabulated quadrupole moment Q (Stone, IAEA, INDC(NDS)-0833, 2021). A site's number counts its element's sites in the structure's order."], "caution": "Some of these results are doubtful; see the notes after them.", "values": {"sites": {"Ti1": {"Vzz_1e21_V_per_m2": -0.72, "asymmetry": 0.74, "Vzz_axis": "towards a neighbouring Si", "isotope": "49Ti", "quadrupole_coupling_size_MHz": 4.31, "highest_NQR_line_MHz": 0.869}, "Ti2": {"Vzz_1e21_V_per_m2": 0.6, "asymmetry": 0.62, "Vzz_axis": "at 32° to its shortest bond (to Si)", "isotope": "49Ti", "quadrupole_coupling_size_MHz": 3.6, "highest_NQR_line_MHz": 0.74}, "Ti3": {"Vzz_1e21_V_per_m2": 0.78, "asymmetry": 0.88, "Vzz_axis": "at 35° to its shortest bond (to Si)", "isotope": "49Ti", "quadrupole_coupling_size_MHz": 4.63, "highest_NQR_line_MHz": 0.909}, "Ti4": {"Vzz_1e21_V_per_m2": -0.81, "asymmetry": 0.31, "Vzz_axis": "towards a neighbouring Si", "isotope": "49Ti", "quadrupole_coupling_size_MHz": 4.83, "highest_NQR_line_MHz": 1.03}, "Ti5": {"Vzz_1e21_V_per_m2": -0.85, "asymmetry": 0.81, "Vzz_axis": "towards a neighbouring Si", "isotope": "49Ti", "quadrupole_coupling_size_MHz": 5.1, "highest_NQR_line_MHz": 1.02}, "Ti6": {"Vzz_1e21_V_per_m2": 0.71, "asymmetry": 0.72, "Vzz_axis": "at 88° to its shortest bond (to Si)", "isotope": "49Ti", "quadrupole_coupling_size_MHz": 4.22, "highest_NQR_line_MHz": 0.854}, "Ti7": {"Vzz_1e21_V_per_m2": -0.65, "asymmetry": 0.79, "Vzz_axis": "at 28° to its shortest bond (to Si)", "isotope": "49Ti", "quadrupole_coupling_size_MHz": 3.88, "highest_NQR_line_MHz": 0.776}, "Ti8": {"Vzz_1e21_V_per_m2": -0.82, "asymmetry": 0.87, "Vzz_axis": "towards a neighbouring Si", "isotope": "49Ti", "quadrupole_coupling_size_MHz": 4.9, "highest_NQR_line_MHz": 0.965}, "Ge": {"Vzz_1e21_V_per_m2": -3.92, "asymmetry": 0.62, "isotope": "73Ge", "quadrupole_coupling_size_MHz": 18.6, "highest_NQR_line_MHz": 3.0}, "Si1": {"Vzz_1e21_V_per_m2": -1.29, "asymmetry": 0.53}, "Si2": {"Vzz_1e21_V_per_m2": -1.24, "asymmetry": 0.35}, "Si3": {"Vzz_1e21_V_per_m2": -1.32, "asymmetry": 0.39}, "Si4": {"Vzz_1e21_V_per_m2": -1.62, "asymmetry": 0.69}, "Si5": {"Vzz_1e21_V_per_m2": -1.29, "asymmetry": 0.51}, "Si6": {"Vzz_1e21_V_per_m2": -1.32, "asymmetry": 0.29}, "Si7": {"Vzz_1e21_V_per_m2": -1.5, "asymmetry": 0.84}}}, "structure": {"cell": {"a": 8.227, "b": 8.233, "c": 8.837, "alpha": 110.16, "beta": 110.12, "gamma": 105.11}, "sites": [["Ti", "2i", 0.0361, 0.2114, 0.3754], ["Ti", "2i", 0.0871, 0.405, 0.1279], ["Ti", "2i", 0.1625, 0.8411, 0.3771], ["Ti", "2i", 0.2143, 0.0393, 0.1246], ["Ti", "2i", 0.2862, 0.4585, 0.872], ["Ti", "2i", 0.3359, 0.6592, 0.6243], ["Ti", "2i", 0.4129, 0.0894, 0.8751], ["Ti", "2i", 0.4608, 0.2888, 0.6227], ["Ge", "2i", 0.2594, 0.7118, 0.1248], ["Si", "2i", 0.0121, 0.4679, 0.625], ["Si", "2i", 0.0934, 0.1368, 0.8748], ["Si", "2i", 0.1565, 0.112, 0.625], ["Si", "2i", 0.2382, 0.7831, 0.8725], ["Si", "2i", 0.344, 0.3869, 0.3751], ["Si", "2i", 0.4068, 0.3622, 0.1249], ["Si", "2i", 0.49, 0.0353, 0.3773]], "relaxed_in": "r²SCAN", "starting_structure": "an ordered model of a disordered alloy, made by putting other elements into a structure from the Materials Project or the Crystallography Open Database and relaxing it with the learned potential PET-OMat"}, "ground_state": {"method": "r²SCAN", "program": "dft", "energy_above_hull_meV_per_atom": 8, "magnetic_order": "none"}, "notes_on_the_results": {"notes": ["At Ge, Si1, Si2, Si3, Si4, Si5, Si6 and Si7, a coarser mesh of k-points may change the gradient by up to a quarter, or by 0.04 × 10²¹ V/m² where it is small.", "Where the asymmetry is near 1, Vzz's sign and axis say little."]}, "run_times": {"this_property": ["r²SCAN single point with electric field gradients, 2 runs (32 atoms): 25 s (5×5×5 k-mesh) and 63 s (252 k-points) on 16 vCPUs (AMD EPYC)."]}}